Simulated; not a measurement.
{"formula": "Sc4Mg3Rh", "space_group": "P4/mmm", "property": "electric field gradients and quadrupole couplings", "method": {"name": "r²SCAN", "program": "dft", "known_error": "In our tests on 74 crystals, none a known magnet or with a U, 83 quadrupole couplings lay typically 10% from the measured ones, but small ones can be far off, and in four salts with nearly degenerate d orbitals Fe's Mössbauer splittings were mostly 1.6 to 3 times too large."}, "notes": ["The gradients are for atoms at rest. Vzz is the tensor's principal value of largest size. A coupling is the size of eQVzz/h, for the isotope's tabulated quadrupole moment Q (Stone, IAEA, INDC(NDS)-0833, 2021). A site's number counts its element's sites in the structure's order.", "The gradients are those of the magnetic state, whose order, uneven filling of the orbitals or slight distortion can give a site a gradient or an asymmetry that the structure's symmetry forbids. Where it makes a site's atoms differ, the largest is given. An NQR line leaves out the hyperfine field of that order, which would split it."], "caution": "Some of these results are doubtful; see the notes after them.", "structure": {"cell": {"a": 3.328, "c": 15.595}, "sites": [["Sc", "2g", 0, 0, 0.1339], ["Sc", "2g", 0, 0, 0.4025], ["Mg", "1c", 0.5, 0.5, 0], ["Mg", "2h", 0.5, 0.5, 0.265], ["Rh", "1d", 0.5, 0.5, 0.5]], "relaxed_in": "r²SCAN", "starting_structure": "a calculated one from the Alexandria database"}, "values": {"sites": {"Sc1": {"Vzz_1e21_V_per_m2": 1.15, "asymmetry": 0.0, "Vzz_axis": "along c", "isotope": "45Sc", "quadrupole_coupling_size_MHz": 6.12, "highest_NQR_line_MHz": 1.31}, "Sc2": {"Vzz_1e21_V_per_m2": 0.97, "asymmetry": 0.0, "Vzz_axis": "along c (towards a neighbouring Sc)", "isotope": "45Sc", "quadrupole_coupling_size_MHz": 5.15, "highest_NQR_line_MHz": 1.1}, "Mg1": {"Vzz_1e21_V_per_m2": -0.21, "asymmetry": 0.0, "isotope": "25Mg", "quadrupole_coupling_size_MHz": 1.01, "highest_NQR_line_MHz": 0.302}, "Mg2": {"Vzz_1e21_V_per_m2": 0.14, "asymmetry": 0.0, "isotope": "25Mg", "quadrupole_coupling_size_MHz": 0.688, "highest_NQR_line_MHz": 0.206}, "Rh": {"Vzz_1e21_V_per_m2": -2.43, "asymmetry": 0.0}}}, "ground_state": {"method": "r²SCAN", "program": "dft", "energy_above_hull_meV_per_atom": 16, "magnetic_order": "antiferromagnetic", "kind_of_order_is_decided_in_this_method": false}, "notes_on_the_results": {"notes": ["At Mg1, Mg2 and Rh, a coarser mesh of k-points may change the gradient by up to a quarter, or by 0.04 × 10²¹ V/m² where it is small.", "The remaining notes are on the crystal's structure and ground state.", "The magnetic order is undecided, since the lowest states are too close to rank with confidence. DFT often gives a metal weak moments that the real one lacks, so this one's may not be real."]}, "run_times": {"this_property": ["r²SCAN single point with electric field gradients, 2 runs (8 atoms, spin-polarised): 46 s (1,176 k-points) and 78 s (2,312 k-points) on 16 vCPUs (AMD EPYC)."]}}